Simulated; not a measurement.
{"formula": "K3Li3As2", "space_group": "R-3m", "property": "electric field gradients and quadrupole couplings", "method": {"name": "r²SCAN+rVV10", "program": "dft", "known_error": "In our tests on 74 crystals, 83 quadrupole couplings of various elements lay typically 10% from the measured ones, and within 25% four times in five, though small ones can be far off."}, "notes": ["The gradients are for atoms at rest. Vzz is the tensor's principal value of largest size. A coupling is the size of eQVzz/h, for the isotope's tabulated quadrupole moment Q (Stone, IAEA, INDC(NDS)-0833, 2021). A site's number counts its element's sites in the structure's order.", "The remaining notes are on the crystal's structure and ground state.", "The gap in r²SCAN+rVV10 is typically 20 to 30% too narrow, by our tests."], "structure": {"cell": {"a": 5.914, "c": 22.078}, "sites": [["K", "3a", 0, 0, 0], ["K", "6c", 0, 0, 0.3968], ["Li", "9d", 0.5, 0, 0.5], ["As", "6c", 0, 0, 0.2472]], "relaxed_in": "r²SCAN+rVV10", "starting_structure": "a calculated one, made by putting other elements into a structure from the Materials Project or the Crystallography Open Database and relaxing it with the learned potential PET-OMat"}, "values": {"sites": {"K1": {"Vzz_1e21_V_per_m2": -0.21, "asymmetry": 0.0, "isotope": "39K", "quadrupole_coupling_size_MHz": 0.305, "highest_NQR_line_MHz": 0.153}, "K2": {"Vzz_1e21_V_per_m2": 0.39, "asymmetry": 0.0, "isotope": "39K", "quadrupole_coupling_size_MHz": 0.563, "highest_NQR_line_MHz": 0.282}, "Li": {"Vzz_1e21_V_per_m2": -0.44, "asymmetry": 0.04, "isotope": "7Li", "quadrupole_coupling_size_MHz": 0.429, "highest_NQR_line_MHz": 0.215}, "As": {"Vzz_1e21_V_per_m2": -2.4, "asymmetry": 0.0, "Vzz_axis": "along c", "isotope": "75As", "quadrupole_coupling_size_MHz": 18.1, "highest_NQR_line_MHz": 9.04}}}, "ground_state": {"method": "r²SCAN+rVV10", "program": "dft", "energy_above_hull_meV_per_atom": 37, "magnetic_order": "none"}, "notes_on_the_results": {"notes": ["By Löwdin's projections, As's p orbital along the axis of Vzz holds 1.61 electrons, and the two across it 1.60 each on average. These counts move charge from anions to cations, so they compare only between sites with like neighbours, and to about 0.03 electron. In our tests an imbalance of under 0.2 electron followed the gradient poorly."]}, "run_times": {"this_property": ["r²SCAN+rVV10 single point with electric field gradients (8 atoms, 196 k-points): 19 s on 4 vCPUs (Intel Xeon).", "r²SCAN+rVV10 single point (8 atoms, 196 k-points): 18 s on 4 vCPUs (Intel Xeon).", "Together these used 2.5 vCPU-minutes."]}}